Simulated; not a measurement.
{"material": "amorphous Ni₅₂B₄₀P₈", "nominal_atomic_percent": {"B": 40.0, "Ni": 52.0, "P": 8.0}, "how_its_cells_were_made": "The learned potential PET-MAD-S 1.6 cooled 6 melts of about 100 atoms (starting temperature 2100 to 2500 K) at 57 to 70 K/ps, with its pressure corrected to DFT's, to 45% of their starting temperature, and then to 300 K in a few ps. VASP, in r²SCAN at one k-point, without spin, then relaxed each glass's atoms and volume at 0 K. So fast a quench leaves more disorder than a real glass has, and the composition may really crystallise or unmix.", "cells": 6, "density": {"method": "The volume that VASP's r²SCAN gave after the learned potential's quench.", "known_error": "Against 31 measured amorphous metals it was 3% high on average, and its root-mean-square error in a change was 9%.", "g_per_cm3": 6.82}, "resistivity": {"method": "Calculated by the Kubo–Greenwood formula, in r²SCAN without spin, by our plane-wave PAW DFT code, at 500 eV on a shifted 3×3×3 mesh. The formula's delta function is broadened to a half-width of 0.1 eV at 1/e of its height. The cells' conductivities are averaged over the axes and then over the cells. The structure is VASP's relaxed one, with no thermal motion, so the temperature enters only by the Fermi function. Spin–orbit coupling, localisation beyond the cell, and a real sample's impurities, voids and surfaces are left out.", "known_error": "It narrowly missed our bar on 93 measured amorphous metals with under 40% of Mn, Fe and Co. It was about 10% low on average, and the root-mean-square error of the logarithm was 26% (32% among films), against 53% for one constant. By a split made afterwards, the 71 that are based on transition metals give 21% against 28%, with 83% of clearly different pairs in the right order, where our bar is 85%. All ten that measure over 300 µΩ cm came out at 0.4 to 0.7 of that. Only one of the 93 held nitrogen, and none was a boride or phosphide of an early transition metal.", "numerical_tests": "In tests on other cells, a 4×4×4 mesh moved seven resistivities by −2 to +7%. In PBEsol, 200 atoms moved three glasses' by about 1%, and raised a better conductor's by 19%. Our own sum on VASP's matrix elements agreed within 3% in three cells, in r²SCAN and PBEsol.", "cautions": ["Some of these results are doubtful; see the notes after them."], "at_300_k_microohm_cm": 191.0, "its_standard_error_over_the_cells": 7.0, "by_cell_microohm_cm": {"1": 165.0, "2": 187.0, "3": 211.0, "4": 209.0, "5": 196.0, "6": 188.0}, "at_other_broadenings_microohm_cm": {"0.05 eV": 208.0, "0.2 eV": 188.0, "0.4 eV": 184.0}, "notes_on_the_results": {"cautions": ["In cell 5, the program found no broadening at which the conductivity is level at 300 K.", "Among the checked alloys that were calculated at 100 to 200 µΩ cm, one constant did as well as this method (22%), so a small difference from another such alloy may not be real."]}}, "thermal_conductivity": {"method": "The electrons' part is from the same Kubo–Greenwood sums, in r²SCAN without spin, by our plane-wave PAW DFT code. The vibrations' part is by the harmonic theory of Allen and Feldman, in r²SCAN without spin, by our plane-wave PAW DFT code. That relaxed the atoms of cells 1 and 2 again, and found the force constants by perturbation theory, at 500 eV and Γ with the levels smeared by 0.2 eV. They were interpolated to 4×4×4 wavevectors, and the theory's delta function was given a standard deviation of 0.91 to 0.96 meV. The structure is frozen at every temperature. Anharmonicity and the long free paths of sound waves are left out.", "known_error": "It failed our check on 17 totals from laboratories, with a root-mean-square error of the logarithm of 44%, against 42% for a guess from one resistivity for all. Without one paper's three Fe–Sn films, whose values are indirect, those are 27 and 39%. By a split made afterwards, the seven non-magnetic ones, all bulk glasses of Zr or Pd, give 9 and 15%, but are too few to judge by. The electrons' part has the resistivity's error. In five non-magnetic glasses the vibrations' part was 0.4 to 0.8 of what the measured total leaves after the Wiedemann–Franz law. Only room temperature was compared.", "total_at_300_k_w_per_m_k": 4.48, "electrons_part_at_300_k_w_per_m_k": 3.75, "their_lorenz_number_v2_per_k2": 2.4e-08, "vibrations_part_at_300_k_w_per_m_k": 0.73, "total_by_temperature_w_per_m_k": {"100 K": 1.76, "150 K": 2.51, "200 K": 3.2, "250 K": 3.84, "300 K": 4.48, "400 K": 5.75, "500 K": 7.03, "600 K": 8.32}}, "thermopower": {"method": "The same Kubo–Greenwood sums, in r²SCAN without spin, by our plane-wave PAW DFT code.", "known_error": "It isn't converged in the mesh or the broadening, and halving or doubling that flipped its sign in about a third of 270 alloys. In three papers' nine glasses, eight of them based on Ca or Ga, its sign was right, and its root-mean-square error was 4 µV/K, against 6 for guessing zero. It didn't follow their changes with composition.", "at_300_k_microvolt_per_k": 2.4, "its_standard_error_over_the_cells": 2.0, "at_other_broadenings_microvolt_per_k": {"0.05 eV": 4.5, "0.2 eV": 0.1}}, "density_of_states": {"method": "Our sums over the same levels, in r²SCAN without spin, by our plane-wave PAW DFT code, each broadened by exp(−x²/s²) with s = 0.15 eV, and counting both spins.", "known_error": "It wasn't checked against measurements. A measured Sommerfeld coefficient is larger than the bare one, by the electrons' coupling to vibrations and spins.", "at_the_fermi_level_per_ev_and_atom": 0.37, "bare_sommerfeld_coefficient_mj_per_k2_and_mole_of_atoms": 0.87, "by_depth_below_the_fermi_level_per_ev_and_atom": {"0.5 eV": 0.53, "1 eV": 0.86, "1.5 eV": 1.45, "2 eV": 1.48, "2.5 eV": 1.26, "3 eV": 1.17, "3.5 eV": 1.09, "4 eV": 0.8, "4.5 eV": 0.7, "5 eV": 0.6, "5.5 eV": 0.5, "6 eV": 0.4, "6.5 eV": 0.33, "7 eV": 0.3, "7.5 eV": 0.24, "8 eV": 0.2}}, "thermodynamics": {"method": "Our harmonic sums over the modes of cells 1 and 2, in r²SCAN without spin, by our plane-wave PAW DFT code, at constant volume and with no part for electrons or spins.", "known_error": "They weren't checked against measurements. They leave out anharmonicity, expansion, the glass transition and the configurational entropy.", "heat_capacity_j_per_g_k": {"100 K": 0.23, "150 K": 0.345, "200 K": 0.426, "250 K": 0.483, "300 K": 0.524, "400 K": 0.576, "500 K": 0.605, "600 K": 0.622}, "vibrational_entropy_at_300_k_j_per_k_and_mole_of_atoms": 20.8, "zero_point_energy_mev_per_atom": 63.4}, "run_times": ["r²SCAN ground state and Kubo–Greenwood sums in our DFT code, 6 runs (100 atoms): 103 to 117 s each on 16 vCPUs (AMD EPYC).", "r²SCAN relaxation, perturbation theory and Allen–Feldman sums in our DFT code, 2 runs (100 atoms): 412 to 467 s each on 16 vCPUs (AMD EPYC)."]}